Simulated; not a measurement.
{"formula": "AgInTe2", "space_group": "I-42d", "property": "core-level binding energy in X-ray photoemission", "of": {"line": "In 3d5/2"}, "method": {"name": "HSE06 without the valence electrons' spin–orbit coupling, with a core electron taken out of one atom in a supercell of 64 atoms, and the valence electrons relaxed (ΔSCF)", "program": "dft", "known_error": "In our tests without moments, this calculation in HSE06 put 15 measured lines of elements past Ti too low by 0.4 to 2.8 eV, so only differences between one element's crystals should be set against measurements."}, "notes": ["The hole leaves the supercell charged. The DFT code adds 0.16 eV for its periodic images, with the electrons' permittivity of 9.7 to 9.9 that it gives in r²SCAN.", "Counted from the valence band's top, an energy tells as much of that top as of the atom's charge, and a spectrum that is counted from the Fermi level would lie higher.", "If the valence band's top is mainly of the p states of Te, spin–orbit coupling would raise it, and the energy with it, by tenths of an eV.", "The energies are the calculation's own, with no measured line to set their scale. In the supercell, the DFT code's search for a lower state of the electrons was off. Satellites, vibrations and surfaces are left out.", "The remaining notes are on the crystal's structure and ground state.", "r²SCAN+rVV10 puts Cu's and Ag's filled d levels too high, so such a compound's gap is typically 0.6 to 1.1 eV too narrow, and can close.", "With spin–orbit coupling a gap in r²SCAN+rVV10 is usually too narrow, so it needn't be nearer the real one than the gap without."], "values": {"binding_energy_from_the_valence_band_top_eV": 441.76, "counted_from": "the valence band's top"}, "structure": {"cell": {"a": 6.476, "c": 12.758}, "sites": [["Ag", "4a", 0, 0, 0], ["In", "4b", 0, 0, 0.5], ["Te", "8d", 0.2457, 0.25, 0.125]], "relaxed_in": "r²SCAN+rVV10", "starting_structure": "a measured one from the Crystallography Open Database"}, "ground_state": {"method": "r²SCAN+rVV10", "program": "dft", "energy_above_hull_meV_per_atom": 0, "magnetic_order": "none"}, "notes_on_the_results": {"notes": ["The same calculation in plain r²SCAN gives 444.35 eV. Part of that difference is the core's own, and alike in all of the element's crystals."]}, "run_times": {"this_property": ["HSE06 single point (8 atoms, 72 k-points): 31 s on 16 vCPUs (AMD EPYC).", "r²SCAN DFPT permittivity and Born charges with their ground state (8 atoms, 147 k-points, 147-point k-mesh for the density and further k-points of its own for the field's response): 49 s on 16 vCPUs (AMD EPYC).", "pydefect, image-charge correction: 2 s on 4 vCPUs (AMD EPYC).", "HSE06 ΔSCF core-level binding energy from a ground state and a spin-polarised core-hole run (64 atoms, 9 k-points): 2.5 h on 32 vCPUs (Intel Xeon).", "r²SCAN+rVV10 single point (8 atoms, 72 k-points): 8 s on 4 vCPUs (AMD EPYC).", "r²SCAN single point (8 atoms, 72 k-points): 9 s on 4 vCPUs (AMD EPYC).", "r²SCAN ΔSCF core-level binding energy from a ground state and a spin-polarised core-hole run (64 atoms, 9 k-points): 4.2 min on 16 vCPUs (AMD EPYC).", "Together these used 81 vCPU-hours."]}}